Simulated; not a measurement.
{"formula": "Cs2MgSn3Se8", "space_group": "P2_12_12_1", "property": "relaxed structure and ground state", "method": {"name": "PBEsol", "program": "dft", "in_general": "The crystal is relaxed with density functional theory in a plane-wave PAW code, using PBEsol, a GGA functional, with spin. DFT starts from a learned potential's guess (PET-MAD or PET-OMat) where that lies near the starting structure, and from the starting structure too where the guess goes far. A few collinear magnetic orders are tried wherever a moment survives, and the relaxation keeps the starting symmetry unless such an order lowers it. All this is at 0 K, for perfectly ordered crystals, without zero-point energy, spin–orbit coupling, a Hubbard U or long-range dispersion forces."}, "structure": {"cell": {"a": 7.892, "b": 12.705, "c": 18.384}, "sites": [["Cs", "4a", 0.2498, 0.1899, 0.1564], ["Cs", "4a", 0.2482, 0.8739, 0.0526], ["Mg", "4a", 0.018, 0.9959, 0.3473], ["Sn", "4a", 0.0022, 0.4809, 0.6522], ["Sn", "4a", 0.2354, 0.428, 0.9839], ["Sn", "4a", 0.2367, 0.4444, 0.3199], ["Se", "4a", 0.0149, 0.1176, 0.9523], ["Se", "4a", 0.0193, 0.1077, 0.7375], ["Se", "4a", 0.0279, 0.8738, 0.2347], ["Se", "4a", 0.0352, 0.8708, 0.4584], ["Se", "4a", 0.2321, 0.6252, 0.1582], ["Se", "4a", 0.2389, 0.6254, 0.9522], ["Se", "4a", 0.2497, 0.8613, 0.8515], ["Se", "4a", 0.2385, 0.6415, 0.3527]], "relaxed_in": "PBEsol", "starting_structure": "a measured one from the Crystallography Open Database", "before_relaxation": {"space_group": "P2_12_12_1", "cell": {"a": 7.905, "b": 12.766, "c": 18.474}, "sites": [["Cs", "4a", 0.2457, 0.1827, 0.1551], ["Cs", "4a", 0.2492, 0.8699, 0.0535], ["Mg", "4a", 0.0204, 0.9972, 0.3473], ["Sn", "4a", 0.0065, 0.482, 0.6519], ["Sn", "4a", 0.2327, 0.4298, 0.9848], ["Sn", "4a", 0.2371, 0.4483, 0.3198], ["Se", "4a", 0.0085, 0.1151, 0.9523], ["Se", "4a", 0.0126, 0.1069, 0.7389], ["Se", "4a", 0.027, 0.8819, 0.2333], ["Se", "4a", 0.0344, 0.8746, 0.458], ["Se", "4a", 0.2313, 0.6232, 0.1569], ["Se", "4a", 0.2395, 0.6228, 0.9497], ["Se", "4a", 0.2435, 0.8651, 0.8513], ["Se", "4a", 0.2442, 0.6418, 0.3559]]}}, "values": {"volume_Å3_per_atom": 32.92, "density_g_per_cm3": 4.6, "formation_energy_eV_per_atom": -0.721, "band_gap_eV": 1.18, "least_direct_gap_eV": 1.18, "magnetic_order": "none"}, "measured": ["Measured at an unlisted temperature: a = 7.905 Å, b = 12.766 Å and c = 18.474 Å (Morris et al., Chemistry of Materials, 2013; COD 4001811). The relaxed volume is 1.1% smaller. In the measured cell, the relaxed fractional coordinates put every atom within 0.11 Å of its measured place."], "notes_on_the_results": {"notes": ["Relaxed Cs₂MgSn₃Se₈: space group P2_12_12_1, 56 atoms in the primitive cell, 32.92 Å³ per atom, 4.60 g/cm³", "Neighbours: Cs1 has 10 Se at 3.65 to 4.46 Å, 2 Sn at 4.38 and 4.42 Å, 1 Mg at 4.43 Å and 1 Cs at 4.45 Å [1 more Se at 4.61 Å]. Cs2 has 9 Se at 3.66 to 4.05 Å. Mg has 4 Se (1 at 2.57, 1 at 2.58 and 2 at 2.59 Å) [MgSe₄ tetrahedron, angles 96 to 118°]. Sn1, Sn2 and Sn3 have 4 Se at 2.49 to 2.60 Å [SnSe₄ tetrahedron, angles 96 to 118°]. Se1 and Se6 have 2 Sn at 2.56 to 2.60 Å (83 to 98° apart) and 3 Cs at 3.66 to 4.29 Å. Se2 has 2 Sn at 2.55 and 2.60 Å (96° apart) and 3 Cs (1 at 3.86, 1 at 3.87 and 1 at 4.46 Å). Se3 and Se7 have 1 Sn at 2.49 to 2.50 Å, 1 Mg at 2.58 to 2.59 Å and 2 Cs at 3.65 to 3.78 Å. Se4 has 1 Sn at 2.49 Å, 1 Mg at 2.59 Å and 3 Cs (1 at 3.85, 1 at 4.05 and 1 at 4.09 Å). Se5 has 1 Sn at 2.50 Å, 1 Mg at 2.57 Å and 1 Cs at 3.71 Å. Se8 has 2 Sn at 2.58 Å (83° apart) and 2 Cs at 3.91 and 4.09 Å. The shortest Sn–Sn distance is 3.43 Å and Mg–Sn 3.73 Å.", "Formation energy: −0.721 eV per atom, from bcc Cs (space group Im-3m), hcp Mg (space group P6_3/mmc), white Sn (space group I4_1/amd; PBEsol puts this form 26 meV per atom lower than grey Sn) and trigonal Se (space group P3_121).", "Magnetism: no moments survive from a start with parallel spins.", "Band gap (PBEsol): 1.18 eV, direct, at Γ. The valence bands are as high at the zone-boundary point k = (0, 0, 0.5), to within 0.01 eV. Here k is in the reciprocal axes of the conventional cell."]}, "run_times": {"this_calculation": ["The learned potential PET-MAD, first guess at the structure, which DFT may not use (56 atoms): 27 s on 4 vCPUs (AMD EPYC).", "PBEsol single point, 2 runs (56 atoms): 31 s (6 k-points, spin-polarised) and 1.8 min (24 k-points) on 16 vCPUs (AMD EPYC).", "PBEsol relaxation (56 atoms, 6 k-points, 10 steps): 64 s on 16 vCPUs (AMD EPYC).", "PBEsol single point with band energies, 2 runs (56 atoms, 6 k-points): 70 s (bands at 9 k-points) and 2.5 min (bands at 27 k-points) on 16 vCPUs.", "Together these used 1.9 vCPU-hours."]}}